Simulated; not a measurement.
{"formula": "LaCrZr2N4", "space_group": "Cmcm", "property": "magnetic ground state among collinear orders", "method": {"name": "r²SCAN", "program": "dft", "known_error": "On metals of V to Ni other than oxides and halides in our tests, it told rightly whether a magnet has a net moment or is an antiferromagnet in 82 of 96, made strong magnets' net moments 14% too large on average, and gave moments to 13 of 22 that have no magnetic order. Its competing phases and elements may have used any of our builds. Put on one zero, their energies agreed within 0.13 meV per atom in nine of ten, but about one magnetic run in fifty ended in another state."}, "notes": ["The moments are spins alone, and a site's is that within a sphere whose radius is about 0.4 of its atom's shortest bond.", "A label such as N2 counts that element's sites, in the structure's order.", "Plain r²SCAN's moments in the antiferromagnetic metals that we tested were about right where the measured ones are large, but 1 to 2 μB too high where those are about 2 μB or less. Plain r²SCAN also gives moments, small or large, to many metals that have no magnetic order.", "r²SCAN puts the magnetic metals Cr, Fe and Co too low in energy beside many of their compounds, so this crystal's energy above the hull may be too high."], "caution": "Some of these results are doubtful; see the notes after them.", "values": {"magnetic_order": "antiferromagnetic", "kind_of_order_is_decided_in_this_method": true, "net_moment_μB_per_formula_unit": 0.0, "site_moments_μB": {"Cr": [1.92, -1.92], "N2": [0.07, -0.07]}, "list_of_orders": [{"order": "the ground state's order (spins opposed in none of the Cr–Cr pairs at 3.29 Å, all at 5.90 Å, all at 6.12 Å and none at 6.74 Å)", "energy_meV_per_magnetic_atom": -119}, {"order": "spins opposed in half of the Cr–Cr pairs at 3.29 Å, 3/4 at 5.90 Å, 3/4 at 6.12 Å and none at 6.74 Å", "energy_meV_per_magnetic_atom": -94}, {"order": "spins opposed in none of the Cr–Cr pairs at 3.29 Å, all at 5.90 Å, half at 6.12 Å and half at 6.74 Å", "energy_meV_per_magnetic_atom": -69}, {"order": "spins opposed in none of the Cr–Cr pairs at 3.29 Å, none at 5.90 Å, all at 6.12 Å and all at 6.74 Å", "energy_meV_per_magnetic_atom": -57}, {"order": "spins opposed in all of the Cr–Cr pairs at 3.29 Å, half at 5.90 Å, half at 6.12 Å and none at 6.74 Å", "energy_meV_per_magnetic_atom": -42}, {"order": "parallel spins (1.4 μB on Cr)", "energy_meV_per_magnetic_atom": 0}]}, "structure": {"cell": {"a": 3.302, "b": 11.336, "c": 11.177}, "sites": [["La", "4c", 0, 0.0969, 0.25], ["Cr", "4c", 0, 0.8327, 0.25], ["Zr", "8f", 0, 0.3697, 0.0448], ["N", "4a", 0, 0, 0], ["N", "4c", 0, 0.4268, 0.25], ["N", "8f", 0, 0.2673, 0.615]], "relaxed_in": "r²SCAN", "starting_structure": "a calculated one from the Alexandria database"}, "ground_state": {"method": "r²SCAN", "program": "dft", "energy_above_hull_meV_per_atom": 64}, "notes_on_the_results": {"notes": ["By their coarse meshes of k-points, the list's energies can be several meV off.", "Spins are parallel out to 3.30 Å, and opposed in all of the Cr–Cr pairs at 5.90 Å and in all at 6.12 Å. The spins form (010) layers 1.9 to 3.8 Å apart, two up and two down.", "This is the lowest state found from 18 collinear starts. The list's distances and energies, per Cr, are from rougher runs with fewer k-points, on the structure relaxed from parallel spins. With the two compared states relaxed and with the full k-points, this state lies 144 meV per Cr below parallel spins. The list leaves out further states, from −41 up."]}}